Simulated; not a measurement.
{"formula": "La3Ag2Al", "space_group": "P4/mmm", "property": "Bader charges", "method": {"name": "r²SCAN, with Bader's analysis of the density", "program": "our DFT code", "known_error": "In our tests on over 100 crystals, our DFT code's and VASP's mean charges of an element differed by 0.01 e in the median, and by about 0.3 e at most, in perchlorates, where our DFT code's match a calculation with all the electrons."}, "notes": ["Sites are numbered by element in the order of the structure's list, and are given only where an element's atoms differ by 0.05 e or more.", "A Bader charge is not an oxidation state: in a salt it's usually smaller, and in an alloy it also counts how the atoms share the space.", "Our own script averages the atoms' charges, and gives any maximum of the density on a bond between two like atoms of a non-metal or metalloid to those atoms.", "Electrons between the atoms, as in an electride, count as an atom's unless the density has a maximum there."], "values": {"mean_charges_e": {"La": 1.23, "Ag": -1.24, "Al": -1.19}, "charges_of_unlike_sites_e": {"La1": 1.33, "La2": 1.18}, "mean_basin_volumes_Å3": {"La": 25.2, "Ag": 30.2, "Al": 30.3}}, "structure": {"cell": {"a": 3.792, "c": 11.572}, "sites": [["La", "1a", 0, 0, 0], ["La", "2g", 0, 0, 0.3348], ["Ag", "2h", 0.5, 0.5, 0.1666], ["Al", "1d", 0.5, 0.5, 0.5]], "relaxed_in": "r²SCAN", "starting_structure": "a calculated one from the Alexandria database"}, "ground_state": {"method": "r²SCAN", "program": "our DFT code", "energy_above_hull_meV_per_atom": 26, "magnetic_order": "none"}, "run_times": {"this_property": ["Our DFT code, r²SCAN single point with Bader charges (6 atoms, 486 k-points): 22 s on 4 vCPUs (AMD EPYC)."]}}